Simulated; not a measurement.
{"material": "amorphous Ge₅₀Se₃₁Te₁₉", "nominal_atomic_percent": {"Ge": 50.0, "Se": 31.0, "Te": 19.0}, "how_its_cells_were_made": "A learned potential (a NEP) cooled 6 melts of about 100 atoms (starting temperature 1200 K) at 0.7 K/ps, under 0.3 GPa, and another, PET-MAD, annealed them. VASP, in r²SCAN+rVV10 without spin, then relaxed each glass's atoms and volume at 0 K. The melts were cooled under a load, which was chosen to bring six trial glasses near their measured densities. So fast a quench leaves more disorder than a real glass has, and the composition may really crystallise or unmix.", "cell": "Number 4 of 6. One cell's values scatter about the glass's.", "atoms_in_the_cell": {"Ge": 50, "Se": 31, "Te": 19}, "structure": {"method": "A learned potential's quench, last relaxed in r²SCAN+rVV10 by our DFT code.", "cubic_cell_side_angstrom": 14.095, "positions_angstrom": {"Ge": [[6.49, 13.22, 7.58], [5.87, 7.0, 11.84], [12.0, 3.12, 4.37], [9.49, 2.37, 11.56], [3.76, 4.89, 0.5], [4.48, 4.27, 7.66], [1.54, 3.93, 1.4], [1.6, 11.08, 1.82], [11.58, 13.54, 12.56], [1.2, 1.93, 8.93], [1.97, 3.66, 11.2], [12.32, 8.29, 3.25], [7.14, 5.5, 2.88], [3.75, 12.01, 1.02], [5.6, 8.99, 1.79], [10.38, 9.68, 5.94], [2.98, 0.73, 6.28], [6.73, 9.18, 6.1], [10.4, 2.34, 1.12], [7.81, 5.48, 12.71], [4.86, 13.26, 5.67], [12.45, 8.61, 11.31], [9.12, 5.22, 7.38], [4.07, 4.45, 4.22], [6.97, 1.28, 8.92], [6.42, 7.24, 8.86], [13.74, 7.04, 9.77], [10.74, 0.5, 8.66], [13.67, 11.02, 0.35], [9.3, 0.86, 5.28], [0.96, 10.75, 4.89], [0.38, 11.34, 7.75], [3.95, 10.35, 8.07], [11.86, 9.32, 1.01], [3.25, 8.12, 8.97], [12.55, 13.83, 2.68], [13.14, 11.42, 9.96], [10.2, 3.89, 9.67], [13.07, 5.03, 8.45], [13.05, 5.81, 3.02], [6.04, 12.06, 12.0], [5.96, 11.88, 2.37], [2.67, 13.4, 12.19], [13.38, 5.04, 13.02], [9.31, 12.16, 13.8], [5.24, 1.27, 13.63], [0.43, 3.55, 5.27], [7.96, 4.39, 5.05], [8.5, 12.82, 6.22], [7.87, 8.68, 0.65]], "Se": [[0.4, 6.12, 0.98], [13.5, 13.4, 0.11], [11.69, 0.77, 5.3], [0.98, 5.72, 4.38], [1.34, 12.8, 3.48], [11.47, 1.91, 12.91], [1.13, 4.18, 7.62], [8.49, 7.69, 7.55], [6.85, 12.91, 0.18], [5.76, 14.05, 3.62], [5.46, 3.88, 2.0], [11.03, 10.24, 10.33], [9.58, 10.25, 1.48], [8.87, 2.02, 7.34], [8.64, 2.49, 3.65], [11.6, 7.69, 13.36], [5.95, 7.42, 3.61], [0.8, 2.93, 13.25], [8.44, 10.92, 4.81], [12.62, 3.45, 10.15], [1.62, 9.08, 3.06], [2.53, 2.35, 4.46], [5.79, 3.29, 5.65], [10.3, 12.31, 7.7], [3.83, 11.14, 12.82], [3.05, 0.21, 0.53], [12.8, 2.29, 2.12], [7.85, 3.07, 13.13], [3.72, 1.72, 8.33], [4.91, 0.23, 11.35], [12.93, 13.74, 10.47]], "Te": [[4.1, 10.76, 5.4], [4.24, 7.44, 14.08], [12.3, 10.81, 4.19], [6.53, 10.71, 8.57], [8.78, 14.08, 10.67], [2.54, 12.19, 9.17], [9.72, 6.1, 11.01], [0.43, 10.15, 12.04], [7.65, 9.06, 12.21], [11.65, 5.94, 6.47], [9.93, 7.63, 4.16], [4.53, 7.14, 6.8], [9.83, 13.81, 1.85], [8.95, 6.21, 1.03], [0.48, 0.25, 6.71], [0.8, 8.48, 7.86], [1.39, 6.34, 11.61], [4.42, 3.79, 12.31], [6.62, 4.53, 9.28]]}}, "density": {"method": "The volume that VASP's r²SCAN+rVV10 gave after the learned potential's quench.", "known_error": "It was about 4% under the measured density in 32 chalcogenide glasses and films.", "g_per_cm3": 5.04}, "thermal_conductivity": {"method": "Calculated by the harmonic theory of Allen and Feldman, in r²SCAN+rVV10 without spin, by our plane-wave PAW DFT code. That relaxed the cell's atoms again at its volume, to 0.003 eV/Å, and found its force constants by perturbation theory, at 300 eV and Γ. They were interpolated to 4×4×4 wavevectors, with the long-ranged forces of the Born charges. A mode's diffusivity sums its couplings to the others by the heat flux, and we gave that sum's delta function a Gaussian's standard deviation of 0.39 meV, which is four spacings of the lower half of the modes. The modes have Bose–Einstein statistics, and the structure is frozen at every temperature. Anharmonicity, the long free paths of sound waves, any electrons' heat and a film's interfaces are left out.", "known_error": "It usually reads low, and it failed its check on changes. For about 35 chalcogenide glasses and films at room temperature, it gave a median of about 0.75 of the measured value, and 0.6 to 1.15 for eight in ten. Most bulk selenides read about 0.7, as did Ge₂Sb₂Te₅, the best-measured film, while one laboratory's films and two Te-rich glasses mostly read high. It followed the changes among bulk Ge–Ga–Se glasses, but among like tellurides it did worse than assuming none. Other temperatures are unchecked, and many such glasses soften or crystallise below 600 K.", "at_300_k_w_per_m_k": 0.188, "along_x_y_and_z_at_300_k_w_per_m_k": [0.19, 0.188, 0.185], "by_temperature_w_per_m_k": {"100 K": 0.169, "150 K": 0.18, "200 K": 0.184, "250 K": 0.187, "300 K": 0.188, "400 K": 0.189, "500 K": 0.19, "600 K": 0.19}}, "dielectric_response": {"method": "Perturbation theory in r²SCAN+rVV10 by our DFT code, on one shifted k-point, with the ions' part from the harmonic modes at Γ. One soft mode can dominate that part in a cell.", "known_error": "These weren't checked against measurements, and defect levels in a quenched cell's gap can inflate them. In 99 chalcogenide cells the electronic constant was a median 6% above that of a method in VASP, and the static one 9%. In this cell, the program warned that the k-points may be too few for this response.", "electronic_dielectric_constant": 15.2, "static_dielectric_constant": 28.1, "mean_born_charges_e": {"Ge": 2.15, "Se": -2.27, "Te": -1.94}}, "run_times": ["r²SCAN+rVV10 relaxation, perturbation theory with a field and Allen–Feldman sums in our DFT code (100 atoms): 1,101 s on 16 vCPUs (AMD EPYC)."]}